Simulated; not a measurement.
{"formula": "CsAgMnCl4", "space_group": "P2_1/m", "property": "effective masses", "method": {"name": "r²SCAN+U+rVV10 without spin–orbit coupling or phonons, as the bare bands' conductivity masses, averaged over each edge's carriers at 300 K", "program": "The DFT code and BoltzTraP2 26.3.1", "known_error": "We have no test on magnets, whose masses depend strongly on the functional and the U."}, "notes": ["A carrier's mass is the harmonic mean over directions.", "The distance to the next band is the least at one k-point, among the states within 0.1 eV of the edge.", "The moments are held in their order, which a real crystal may have lost at 300 K. Another order, even of nearly the same energy, can halve or double a heavy mass.", "Values are capped at 50 mₑ. A heavier mass is only rough, and the interpolation's noise can make it far too light.", "These masses can depend strongly on the U, and with the same U two codes differed by a quarter in one of our tests. Real carriers in such a crystal may hop as small polarons, which are left out.", "Coordinates of k are in the reciprocal axes of the conventional cell.", "The remaining notes are on the crystal's structure and ground state.", "In our tests on five chlorides and bromides, the gap in r²SCAN with a U was up to 1.5 eV too narrow.", "r²SCAN+U+rVV10 can choose the wrong magnetic order, or give one to a crystal that really has none."], "values": {"electron_mass_mₑ": 0.48, "electron_masses_by_direction_mₑ": {"at 7° from the normal to the bc plane": 0.45, "along b": 0.46, "at 7° from c": 0.52}, "electron_density_of_states_mass_mₑ": 0.47, "effective_density_of_conduction_states_at_300_K_per_cm3": 8e+18, "conduction_bottom_at": "Γ", "distance_to_the_next_conduction_band_of_its_spin_eV": 0.6, "hole_mass_mₑ": 2.8, "hole_masses_by_direction_mₑ": {"along b": 0.93, "at 6° from a": "over 50", "at 6° from the normal to the ab plane": "over 50"}, "hole_density_of_states_mass_mₑ": 7.8, "effective_density_of_valence_states_at_300_K_per_cm3": 5.4e+20, "valence_top_at": "zone-boundary point k = (0, 0, 0.5)", "distance_to_the_next_valence_band_of_its_spin_eV": 0.18}, "structure": {"cell": {"a": 6.171, "b": 7.1, "c": 9.223, "beta": 103.97}, "sites": [["Cs", "2e", 0.2686, 0.25, 0.4209], ["Ag", "2e", 0.633, 0.25, 0.983], ["Mn", "2e", 0.1361, 0.25, 0.8171], ["Cl", "2e", 0.0602, 0.25, 0.0528], ["Cl", "2e", 0.8315, 0.25, 0.608], ["Cl", "4f", 0.3843, -0.0001, 0.7884]], "relaxed_in": "r²SCAN+U+rVV10 (U = 1.7 eV on Mn)", "starting_structure": "a calculated one from the Alexandria database"}, "ground_state": {"method": "r²SCAN+U+rVV10", "program": "dft", "energy_above_hull_meV_per_atom": 78, "magnetic_order": "antiferromagnetic"}, "notes_on_the_results": {"notes": ["The valence band comes within 0.02 eV of its top at Γ too.", "Holes, whose edge lies at the zone-boundary point k = (0, 0, 0.5): 0.93 mₑ along b, 290 at 6° from a and 650 at 6° from the normal to the ab plane, with a harmonic mean of 2.79. Their band comes within 0.02 eV of that edge at Γ, where the gap counts as direct. Their density-of-states mass, with all bands and valleys, is 7.78 mₑ. At the edge's own wavevector, the next band of its spin lies 0.29 eV lower. Among the states within 0.1 eV of the edge, that vertical distance falls to about 0.18 eV."]}, "run_times": {"this_property": ["r²SCAN+U+rVV10 single point with band energies, 5 runs (14 atoms, 96 k-points, spin-polarised): from 41 s (bands at 48 k-points) to 1.8 min (bands at 320 k-points) on 16 vCPUs, summing to 5.5 min.", "BoltzTraP2, band interpolation and Boltzmann transport (14 atoms, 10 bands, 559 irreducible k-points): 7 s on 4 vCPUs (AMD EPYC).", "Together these used 88 vCPU-minutes."]}}